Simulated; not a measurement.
{"material": "amorphous Ge₅₀As₁₇Se₂₄Te₉", "nominal_atomic_percent": {"As": 17.0, "Ge": 50.0, "Se": 24.0, "Te": 9.0}, "how_its_cells_were_made": "A learned potential (a NEP) cooled 6 melts of about 100 atoms (starting temperature 1200 K) at 0.7 K/ps, under 0.3 GPa, and another, PET-MAD, annealed them. VASP, in r²SCAN+rVV10 without spin, then relaxed each glass's atoms and volume at 0 K. The melts were cooled under a load, which was chosen to bring six trial glasses near their measured densities. So fast a quench leaves more disorder than a real glass has, and the composition may really crystallise or unmix.", "cell": "Number 1 of 6. One cell's values scatter about the glass's.", "atoms_in_the_cell": {"As": 16, "Ge": 48, "Se": 23, "Te": 9}, "structure": {"method": "A learned potential's quench, last relaxed in r²SCAN+rVV10 by our DFT code.", "cubic_cell_side_angstrom": 13.602, "positions_angstrom": {"As": [[5.52, 12.73, 10.74], [3.81, 11.05, 10.11], [9.59, 1.93, 13.59], [2.08, 1.28, 10.95], [5.19, 2.9, 9.07], [6.22, 10.13, 7.08], [11.89, 4.91, 12.38], [2.69, 3.71, 5.84], [5.52, 4.89, 1.69], [7.15, 10.17, 9.41], [5.48, 3.1, 11.52], [7.91, 0.01, 7.63], [6.27, 2.53, 1.55], [2.84, 2.41, 3.7], [0.9, 13.0, 0.53], [8.99, 11.79, 8.89]], "Ge": [[3.46, 5.84, 4.98], [2.91, 7.5, 6.68], [12.13, 12.62, 1.03], [11.88, 1.06, 13.1], [13.35, 2.94, 11.88], [12.3, 0.46, 8.91], [4.02, 11.18, 7.67], [5.28, 1.92, 3.77], [8.94, 8.41, 9.28], [9.2, 12.81, 11.13], [9.65, 3.91, 12.19], [7.98, 5.61, 13.04], [4.35, 11.47, 2.69], [3.54, 4.67, 11.81], [0.23, 4.24, 6.4], [13.47, 9.08, 12.37], [0.47, 10.53, 5.12], [0.75, 11.43, 12.25], [4.25, 0.98, 11.86], [11.16, 6.8, 6.64], [12.14, 13.09, 3.43], [1.85, 12.57, 10.34], [5.21, 11.23, 0.33], [6.31, 5.36, 7.85], [9.89, 4.86, 9.02], [2.36, 4.81, 9.59], [10.65, 1.11, 7.0], [5.95, 13.14, 3.8], [0.45, 6.44, 9.36], [10.99, 8.43, 10.86], [5.73, 5.37, 4.09], [11.71, 6.09, 10.24], [3.17, 4.16, 1.99], [2.63, 2.36, 8.66], [5.72, 0.51, 8.7], [8.38, 13.35, 2.87], [13.31, 5.14, 4.06], [2.77, 9.86, 5.97], [6.99, 7.6, 6.54], [8.68, 3.14, 2.03], [4.32, 7.48, 0.8], [11.85, 1.91, 3.72], [1.88, 11.3, 2.02], [6.99, 12.16, 5.86], [9.05, 10.99, 12.81], [10.96, 12.45, 5.56], [7.65, 0.8, 12.46], [7.65, 8.97, 12.28]], "Se": [[9.83, 4.7, 6.7], [9.56, 2.47, 4.19], [12.85, 1.9, 5.9], [9.19, 5.38, 1.66], [9.27, 2.81, 10.03], [12.95, 2.72, 9.42], [4.03, 13.5, 7.05], [12.08, 10.47, 6.42], [7.85, 6.19, 9.73], [4.72, 6.72, 12.14], [12.89, 3.48, 2.31], [9.64, 7.57, 12.79], [7.36, 7.1, 4.26], [11.66, 13.1, 11.14], [7.53, 12.43, 0.59], [9.27, 8.52, 6.86], [4.33, 9.52, 4.17], [0.5, 12.56, 8.38], [8.93, 11.41, 4.49], [0.58, 7.03, 6.97], [6.41, 3.4, 5.3], [2.0, 3.88, 13.5], [10.91, 10.55, 0.63]], "Te": [[0.9, 8.94, 9.89], [1.05, 12.94, 4.36], [4.15, 6.81, 8.91], [6.65, 8.83, 1.12], [0.07, 9.51, 2.79], [4.01, 0.41, 0.76], [11.46, 6.99, 3.97], [2.56, 9.63, 13.43], [1.91, 6.33, 2.89]]}}, "density": {"method": "The volume that VASP's r²SCAN+rVV10 gave after the learned potential's quench.", "known_error": "It was about 4% under the measured density in 32 chalcogenide glasses and films.", "g_per_cm3": 5.05}, "thermal_conductivity": {"method": "Calculated by the harmonic theory of Allen and Feldman, in r²SCAN+rVV10 without spin, by our plane-wave PAW DFT code. That relaxed the cell's atoms again at its volume, to 0.003 eV/Å, and found its force constants by perturbation theory, at 300 eV and Γ. They were interpolated to 4×4×4 wavevectors, with the long-ranged forces of the Born charges. A mode's diffusivity sums its couplings to the others by the heat flux, and we gave that sum's delta function a Gaussian's standard deviation of 0.47 meV, which is four spacings of the lower half of the modes. The modes have Bose–Einstein statistics, and the structure is frozen at every temperature. Anharmonicity, the long free paths of sound waves, any electrons' heat and a film's interfaces are left out.", "known_error": "It usually reads low, and it failed its check on changes. For about 35 chalcogenide glasses and films at room temperature, it gave a median of about 0.75 of the measured value, and 0.6 to 1.15 for eight in ten. Most bulk selenides read about 0.7, as did Ge₂Sb₂Te₅, the best-measured film, while one laboratory's films and two Te-rich glasses mostly read high. It followed the changes among bulk Ge–Ga–Se glasses, but among like tellurides it did worse than assuming none. Other temperatures are unchecked, and many such glasses soften or crystallise below 600 K.", "at_300_k_w_per_m_k": 0.203, "along_x_y_and_z_at_300_k_w_per_m_k": [0.209, 0.201, 0.199], "by_temperature_w_per_m_k": {"100 K": 0.181, "150 K": 0.194, "200 K": 0.199, "250 K": 0.202, "300 K": 0.203, "400 K": 0.205, "500 K": 0.205, "600 K": 0.206}}, "dielectric_response": {"method": "Perturbation theory in r²SCAN+rVV10 by our DFT code, on one shifted k-point, with the ions' part from the harmonic modes at Γ. One soft mode can dominate that part in a cell.", "known_error": "These weren't checked against measurements, and defect levels in a quenched cell's gap can inflate them. In 99 chalcogenide cells the electronic constant was a median 6% above that of a method in VASP, and the static one 9%. In this cell, the program warned that the k-points may be too few for this response.", "electronic_dielectric_constant": 16.6, "static_dielectric_constant": 26.5, "mean_born_charges_e": {"As": -0.79, "Ge": 1.62, "Se": -2.06, "Te": -1.95}}, "run_times": ["r²SCAN+rVV10 relaxation, perturbation theory with a field and Allen–Feldman sums in our DFT code (96 atoms): 766 s on 16 vCPUs (AMD EPYC)."]}